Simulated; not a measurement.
{"formula": "Li5Mg7", "space_group": "C2/m", "property": "electric field gradients and quadrupole couplings", "method": {"name": "r²SCAN", "program": "dft", "known_error": "In our tests on 74 crystals, 83 quadrupole couplings of various elements lay typically 10% from the measured ones, and within 25% four times in five, though small ones can be far off."}, "caution": "Some of these results are doubtful; see the notes after them.", "structure": {"cell": {"a": 10.488, "b": 4.899, "c": 10.38, "beta": 109.96}, "sites": [["Li", "2a", 0, 0, 0], ["Li", "4i", 0.1681, 0, 0.4864], ["Li", "4i", 0.247, 0, 0.2431], ["Mg", "2d", 0, 0.5, 0.5], ["Mg", "4i", 0.0888, 0, 0.7469], ["Mg", "4i", 0.3416, 0, 0.008], ["Mg", "4i", 0.4029, 0, 0.7413]], "relaxed_in": "r²SCAN", "starting_structure": "a calculated one from the Alexandria database"}, "values": {"sites": null}, "ground_state": {"method": "r²SCAN", "program": "dft", "energy_above_hull_meV_per_atom": 7, "magnetic_order": "none"}, "notes_on_the_results": {"notes": ["The gradients are for atoms at rest. Vzz is the tensor's principal value of largest size, in 10²¹ V/m², and η its asymmetry. C_Q is the size of eQVzz/h, for ²⁵Mg, which has spin 5/2 and Q = +199 mb (Stone, IAEA, INDC(NDS)-0833, 2021). A site's number counts its element's sites in the structure's order. None is given as a value, since a gradient at Mg didn't settle.", "At Mg1, Vzz = −0.56 at 14° to its shortest bond (to Mg) and η = 0.24, so ²⁵Mg has C_Q = 2.72 MHz and its highest NQR line at 0.805 MHz. A coarser mesh of k-points changes it by 5%.", "At Mg2, Vzz = +0.23 towards a neighbouring Li and η = 0.91, so ²⁵Mg has C_Q = 1.09 MHz and its highest NQR line at 0.292 MHz. A coarser mesh of k-points changes it by 21%.", "The gradient at Mg3 didn't settle, since its Vzz of about −0.20 changes by 0.06 on a coarser mesh of k-points.", "At Mg4, Vzz = −0.26 towards a neighbouring Mg and η = 0.85, so ²⁵Mg has C_Q = 1.23 MHz and its highest NQR line at 0.333 MHz. A coarser mesh of k-points changes it by 18%.", "Vzz at other sites: Li1 +0.02, Li2 +0.01, Li3 −0.01 (with η = 0.84, so of unsure sign).", "At another element's site that isn't called unsure, a coarser mesh of k-points may change the gradient by up to a quarter, or by 0.04 × 10²¹ V/m² where it is small."]}, "run_times": {"this_property": ["r²SCAN single point with electric field gradients, 2 runs (12 atoms): 8 s (400 k-points) and 11 s (800 k-points) on 16 vCPUs (Intel Xeon)."]}}